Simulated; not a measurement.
{"formula": "LuBiO3", "space_group": "R3c", "property": "Seebeck coefficient against doping and temperature", "of": {"carriers": "electrons"}, "method": {"name": "Boltzmann equation at a constant relaxation time, on HSE06's bands with spin–orbit coupling, as our own script fitted them to its levels and r²SCAN's", "program": "The DFT code and BoltzTraP2 26.3.1", "known_error": "In our only tests with gaps over 1 eV in r²SCAN, on three oxides and TiCoSb, whose gaps reach 2.2 eV, it fell short of all 14 measured coefficients, typically by a third."}, "notes": ["BoltzTraP2 interpolated the bands from 166 k-points that symmetry leaves distinct, and misses further points near the edges by about 2 meV.", "Each mass is that of one parabolic band with as many electrons and the same conductivity or Seebeck coefficient.", "The values without an axis are for grains of all orientations side by side.", "While one sign of carrier conducts, the coefficient depends on how the relaxation time changes with energy, and not on its length. The second set of values has scattering in proportion to the density of states, which in doped crystals missed measurements by more, nearly always falling short, and sometimes had the wrong sign.", "The highest power factor is sought among the dopings of 10¹⁷ to 10²¹ per cm³ that give the coefficient the carriers' own sign, and leave the Fermi level within 0.5 eV of the gap.", "Doping only moves the Fermi level in the static crystal's bands, which is crude at 10²¹ per cm³. Phonon drag and polarons are left out, and whether the crystal can be so doped or so heated isn't calculated.", "The remaining notes are on the crystal's structure and ground state.", "With spin–orbit coupling a gap in r²SCAN is usually too narrow, so it needn't be nearer the real one than the gap without."], "caution": "The crystal's structure or ground state is in some doubt; see the notes after the results.", "values": {"net_doping_per_cm3": [1e+18, 1e+19, 1e+20, 1e+21], "seebeck_coefficient_microvolt_per_K": {"300 K": [-548, -351, -169, -54], "600 K": [-648, -450, -258, -96], "900 K": [-703, -504, -309, -129]}, "seebeck_coefficient_with_scattering_by_density_of_states_microvolt_per_K": {"300 K": [-487, -291, -116, -16], "600 K": [-582, -384, -194, -38], "900 K": [-637, -439, -244, -69]}, "seebeck_coefficient_by_axis_microvolt_per_K": {"a": {"300 K": [-550, -353, -170, -57], "600 K": [-652, -454, -262, -102], "900 K": [-708, -510, -315, -136]}, "c": {"300 K": [-544, -347, -167, -46], "600 K": [-640, -442, -249, -81], "900 K": [-689, -491, -295, -111]}}, "conductivity_over_relaxation_time_1e18_per_ohm_m_s": {"300 K": [0.035, 0.34, 3.2, 25], "600 K": [0.029, 0.28, 2.8, 22], "900 K": [0.023, 0.23, 2.3, 18]}, "conductivity_over_relaxation_time_by_axis_1e18_per_ohm_m_s": {"a": {"300 K": [0.035, 0.35, 3.3, 26], "600 K": [0.029, 0.29, 2.8, 23], "900 K": [0.024, 0.24, 2.4, 20]}, "c": {"300 K": [0.034, 0.34, 3.1, 23], "600 K": [0.027, 0.27, 2.6, 19], "900 K": [0.021, 0.21, 2.0, 15]}}, "fermi_level_above_the_conduction_band_bottom_eV": {"300 K": [-0.1, -0.04, 0.03, 0.19], "600 K": [-0.26, -0.14, -0.02, 0.17], "900 K": [-0.45, -0.27, -0.09, 0.13]}, "conductivity_mass_in_electron_masses": {"300 K": [0.81, 0.82, 0.87, 1.1], "600 K": [0.99, 0.99, 1.0, 1.3], "900 K": [1.2, 1.2, 1.2, 1.5]}, "seebeck_mass_in_electron_masses": {"300 K": [1.5, 1.5, 1.6, 1.8], "600 K": [1.7, 1.7, 1.7, 1.7], "900 K": [1.7, 1.7, 1.7, 1.7]}, "highest_power_factor_over_relaxation_time_1e10_W_per_m_K2_s": {"300 K": 9.5, "600 K": 24, "900 K": 33}, "doping_at_that_power_factor_per_cm3": {"300 K": 2e+20, "600 K": 4e+20, "900 K": 6e+20}, "seebeck_coefficient_at_that_power_factor_microvolt_per_K": {"300 K": -125, "600 K": -152, "900 K": -171}, "gap_of_these_bands_eV": 3.79}, "structure": {"cell": {"a": 5.955, "c": 14.895}, "sites": [["Lu", "6a", 0, 0, 0], ["Bi", "6a", 0, 0, 0.2121], ["O", "18b", 0.0369, 0.4258, 0.2755]], "relaxed_in": "r²SCAN", "starting_structure": "a calculated one from the Materials Project"}, "ground_state": {"method": "r²SCAN", "program": "dft", "energy_above_hull_meV_per_atom": 42, "magnetic_order": "none"}, "notes_on_the_results": {"notes": ["The bands are r²SCAN's, corrected by a fit to HSE06's own levels at 48 k-points. Near the edges the fit misses a point that is left out of it by about 17 meV, on average.", "The bands have a gap of 3.79 eV, against a gap of 2.98 eV in r²SCAN with spin–orbit coupling.", "Within 0.3 eV of their bottom, the conduction bands have minima at a point near k = (0.1, 0.44, 0.99) (6 valleys, in one spin–orbit branch). Here k is in the reciprocal axes of the conventional cell. Near the valence band's top the fit misses one of HSE06's own levels by 39 meV. Valleys with a barrier of under 15 meV between them count as one. Where the coupling parts the spins, a valley that is named for a point may lie beside it.", "The remaining notes are on the crystal's structure and ground state.", "Another structure of this formula, one built by analogy in space group C2/c, lies 11 meV per atom below the crystal.", "Without spin–orbit coupling, a wide gap in r²SCAN of an oxide of Bi is typically within about 10% of the measured edge of absorption."]}, "run_times": {"this_property": ["r²SCAN+SOC single point with band energies, 5 runs (10 atoms, 4×4×4 k-mesh): from 10 s (bands at 19 k-points) to 35 s (bands at 94 k-points) on 16 vCPUs (AMD EPYC), summing to 1.7 min.", "r²SCAN+SOC single point with band energies (10 atoms, 4×4×4 k-mesh, bands at 6 k-points): 17 s on 4 vCPUs (AMD EPYC).", "Gaussian-process model of a hybrid's correction to the bands, 4 runs: 2 to 3 s each on 4 vCPUs (Intel Xeon), summing to 9 s.", "HSE06+SOC single point with band energies, 3 runs (10 atoms, 3×3×3 k-mesh, light settings): from 2.1 min (bands at 12 k-points) to 3.3 min (bands at 18 k-points) on 16 vCPUs (AMD EPYC), summing to 7.8 min.", "BoltzTraP2, band interpolation and Boltzmann transport (10 atoms, 14 bands, 166 irreducible k-points): 8 s on 4 vCPUs (Intel Xeon).", "BoltzTraP2, band interpolation and search for valleys (10 atoms, 14 bands, 166 irreducible k-points): 4 s on 4 vCPUs (Intel Xeon).", "Together these used 2.6 vCPU-hours."]}}